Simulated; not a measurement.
{"formula": "Sc2Pd4ZnSn", "space_group": "R-3m", "property": "Bader charges", "method": {"name": "r²SCAN, with Bader's analysis of the density", "program": "our DFT code", "known_error": "In our tests on over 100 crystals, our DFT code's and VASP's mean charges of an element differed by 0.01 e in the median, and by about 0.3 e at most, in perchlorates, where our DFT code's match a calculation with all the electrons."}, "notes": ["A Bader charge is not an oxidation state: in a salt it's usually smaller, and in an alloy it also counts how the atoms share the space.", "Our own script averages the atoms' charges, and gives any maximum of the density on a bond between two like atoms of a non-metal or metalloid to those atoms.", "Electrons between the atoms, as in an electride, count as an atom's unless the density has a maximum there.", "The values leave out spin–orbit coupling."], "structure": {"cell": {"a": 4.535, "c": 22.411}, "sites": [["Sc", "6c", 0, 0, 0.2519], ["Pd", "6c", 0, 0, 0.1207], ["Pd", "6c", 0, 0, 0.3718], ["Zn", "3a", 0, 0, 0], ["Sn", "3b", 0, 0, 0.5]], "relaxed_in": "r²SCAN", "starting_structure": "a calculated one from the Alexandria database"}, "values": {"mean_charges_e": {"Sc": 1.64, "Pd": -0.91, "Zn": 0.23, "Sn": 0.15}, "mean_basin_volumes_Å3": {"Sc": 10.2, "Pd": 20.0, "Zn": 13.4, "Sn": 19.3}}, "ground_state": {"method": "r²SCAN", "program": "our DFT code", "energy_above_hull_meV_per_atom": 6, "magnetic_order": "none"}, "run_times": {"this_property": ["Our DFT code, r²SCAN single point with Bader charges (8 atoms, 864 k-points): 24 s on 4 vCPUs (AMD EPYC)."]}}